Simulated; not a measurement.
{"kind": "a ferroelectric domain wall in a random alloy", "material": "Hf₀.₁₂₅Zr₀.₈₇₅O₂", "phase": "the polar orthorhombic phase (Pca2₁), with its long axis a, its polar and spacer layers of oxygen stacked along b, and its polar axis c. Its non-polar parent is taken as the cubic fluorite", "condition": "on its own relaxed lattice", "wall": "180° wall on (010), with the tetragonal pattern reversed and the polar layers in register, which is locally Pbca", "domains": "B is A under the operation (a,b,−c) about a cation's site of the cubic fluorite. The tetragonal pattern is the oxygen columns' alternating shift along a.", "route": "As the wall moves, each oxygen stays within its own tetrahedron of cations.", "method": "Plane-wave PAW DFT at 0 K, with no applied field and no zero-point energy, in the DFT code, whose builds are named with the runs below. The main method is r²SCAN+rVV10, on whose forces the structures were relaxed. The periodic cell has 168 sites and two walls, and is 35 Å long. It holds one random arrangement (number 1), with the guests spread evenly over the planes, and its lattice is the single domain's, relaxed in the host's shape. The wall's energy is the mean of four walls, from two cells in which the domains have changed places, so that the alloy's local preference for either domain cancels. One wall was then put at four places, 5.1 Å apart, which climbing elastic bands join. The learned potential PET-MAD proposed starts and steps. It relaxed 6 shaken copies of each single domain, 11 of each place of the wall and several starting paths for each band, and DFT tried the lowest. A copy of a single domain in which a row had reversed wasn't counted, though in a rich alloy one can be lower. The values in r²SCAN, PBEsol, LDA and HSE06 are single points on the main method's structures, stretched as each one's lattice of the pure host is, which tend to agree better than separate relaxations would. In a rich alloy the pure host's stretch leaves the other methods under stress. The DFT code's energies are on a shifted 2×2×1 k-mesh, at a cutoff of 540 eV (510 in HSE06). Its search for lower electronic states was on for each of those points, which were closed shells, without spin.", "numerical_checks": "One arrangement in a small cell is only a sample. Along one series of AlScN the wall's energy strayed from a smooth trend by up to about 20%. Barriers hold only for the cell that is named, since in AlN eight lone defects' effects on one changed by 100% of their mean size, on average, in a cell of twice the area.", "series": ["The 180° wall on (010), with the tetragonal pattern reversed and the polar layers in register, which is locally Pbca, moving so that each oxygen stays within its own tetrahedron of cations, in HfO₂ alloyed with Zr, in arrangement 1, changing the share of its Hf that is replaced", "The 180° wall on (010), with the tetragonal pattern reversed and the polar layers in register, which is locally Pbca, moving so that each oxygen stays within its own tetrahedron of cations, in HfO₂ with about 88% of its Hf replaced, in arrangement 1, changing the guests"], "lab_check": "No measured wall energy, barrier or binding energy was found for HfO₂ or ZrO₂, so these values are unchecked. Of the first twelve 180° walls calculated in Hf₀.₅Zr₀.₅O₂, the main method's lowest is the one that is locally Pbca, which is the one that has been imaged (PMC8814215). That is a weak test, since earlier calculations agree. A preprint's line scans find more La at two of HfO₂'s walls than in the domains (arXiv:2603.15041), and our mark, set beforehand, was that La paired with a vacancy binds by over 0.05 eV at more than half of the walls. It does so at four of the six that were calculated, one of them by only 0.07 eV, and the other two give no binding, since the vacancy hops. That too is weak, as it tests only a sign, and our rule for telling a hop was settled after those runs.", "wall_energy_mJ_per_m2": {"r²SCAN+rVV10": -25, "r²SCAN": -14, "PBEsol": -18, "LDA": -26, "HSE06": -4}, "mean_barrier_of_the_three_steps_in_both_directions_mJ_per_m2": {"r²SCAN+rVV10": 540, "r²SCAN": 520, "PBEsol": 483, "LDA": 499, "HSE06": 478}, "agreement": "The methods agree on the sign of the wall's energy, and span 85% of the largest value. The methods agree on the sign of the mean barrier to one step of the wall, and span 11% of the largest value.", "frame": "The wall lies in the xy plane, with the domain A above it and B below, and a step moves it upwards, so that B grows. From the non-polar parent, A's cations are shifted against its anions towards +x, and B's towards −x, and at a 90° wall both towards +z as well. A row is a line of atoms along x.", "steps": [{"band": 1, "cations_beside_the_oxygens_that_move": {"Zr": 7, "Hf": 1}, "barrier_upwards_and_downwards_eV": {"r²SCAN+rVV10": [1.784, 1.787], "r²SCAN": [1.723, 1.725], "PBEsol": [1.588, 1.591], "LDA": [1.62, 1.625], "HSE06": [1.586, 1.586]}}, {"band": 2, "cations_beside_the_oxygens_that_move": {"Zr": 7, "Hf": 1}, "barrier_upwards_and_downwards_eV": {"r²SCAN+rVV10": [1.808, 1.817], "r²SCAN": [1.745, 1.752], "PBEsol": [1.608, 1.615], "LDA": [1.644, 1.652], "HSE06": [1.601, 1.605]}}, {"band": 3, "cations_beside_the_oxygens_that_move": {"Zr": 7, "Hf": 1}, "barrier_upwards_and_downwards_eV": {"r²SCAN+rVV10": [1.813, 1.808], "r²SCAN": [1.766, 1.763], "PBEsol": [1.632, 1.629], "LDA": [1.635, 1.629], "HSE06": [1.629, 1.63]}}], "in_r²SCAN+rVV10": {"lattice_Å": {"a": 5.265, "b": 5.056, "c": 5.078}, "shift_between_the_domains_as_a_share_of_the_pure_host's": 0.996, "wall's_area_in_the_cell_Å2": 53.5, "pure_host's_wall_energy_mJ_per_m2": -39, "bonds_and_charges": {"about": "An ion's neighbours are the counter-ions within 1.27 times the mean of its three shortest bonds.", "in_a_single_domain": {"O": {"least_and_most_Bader_charge": [-1.36, -1.34]}, "Zr": {"ions_by_number_of_neighbours": {"7": 49}, "shortest_mean_longest_bond_Å": [2.031, 2.16, 2.257], "least_and_most_Bader_charge": [2.69, 2.69]}, "Hf": {"ions_by_number_of_neighbours": {"7": 7}, "shortest_mean_longest_bond_Å": [2.03, 2.147, 2.24], "least_and_most_Bader_charge": [2.73, 2.73]}}, "within_2.9_Å_of_the_walls": {"O": {"least_and_most_Bader_charge": [-1.36, -1.34]}, "Zr": {"ions_by_number_of_neighbours": {"7": 14}, "shortest_mean_longest_bond_Å": [2.033, 2.158, 2.236], "least_and_most_Bader_charge": [2.69, 2.69]}, "Hf": {"ions_by_number_of_neighbours": {"7": 2}, "shortest_mean_longest_bond_Å": [2.031, 2.144, 2.21], "least_and_most_Bader_charge": [2.73, 2.73]}}}}, "gap_on_the_k-mesh,_which_misses_Γ,_in_a_single_domain_and_with_the_walls_eV": {"r²SCAN+rVV10": [4.61, 4.54], "HSE06": [5.7, 5.64]}, "structure_in_r²SCAN+rVV10": {"about": "The atoms within 2.9 Å of the plane where the domains were joined, in Å.", "cell": [[5.078, 5.265, 0.0], [-5.078, 5.265, 0.0], [-0.005, -0.001, 35.321]], "atoms": ["O 1.904 0.678 -2.136", "O -0.631 7.226 -2.133", "O 1.917 5.947 -2.131", "O -0.642 1.966 -2.132", "O -3.148 3.308 -2.892", "Zr 0.019 0.175 -1.164", "Zr 2.559 2.458 -1.163", "Zr 0.022 5.440 -1.165", "Hf -2.514 2.452 -1.162", "O 1.286 1.373 0.220", "O -1.250 6.519 0.220", "O 1.258 3.891 -0.220", "O 3.799 4.008 -0.220", "O 1.292 6.643 0.212", "O -1.258 1.264 0.214", "O -3.814 3.881 -0.230", "O -1.286 3.997 -0.232", "Zr -0.016 2.806 1.163", "Zr -2.550 5.083 1.162", "Zr -0.008 8.071 1.160", "Zr 2.526 5.092 1.163", "O 0.628 1.959 2.898", "O -1.908 5.943 2.899", "O 0.630 4.597 2.125", "O 3.177 3.307 2.133", "O 0.641 7.228 2.899", "O -4.447 4.599 2.120", "O -1.909 3.305 2.141"]}, "run_times": ["r²SCAN+rVV10 relaxation of the unit cell, with starts or steps proposed by the learned potential PET-MAD, and its Berry phases (12 atoms): 73 s on 8 vCPUs (AMD EPYC).", "r²SCAN+rVV10 relaxations and elastic bands of a clean wall in the DFT code, with starts or steps proposed by the learned potential PET-MAD and a rough term for long-range fields (84 atoms): 2,185 s on 16 vCPUs (AMD EPYC).", "r²SCAN+rVV10 single points, with a search for lower electronic states, 2 runs (84 to 168 atoms): 265 to 3,818 s each on 16 vCPUs (AMD EPYC, Intel Xeon).", "r²SCAN+rVV10 relaxations of the alloy's two single domains, in the DFT code, with starts or steps proposed by the learned potential PET-MAD (168 atoms): 578 s on 16 vCPUs (Intel Xeon).", "r²SCAN+rVV10 relaxations of the alloy with the wall at one place, in the DFT code, with starts or steps proposed by the learned potential PET-MAD, 5 runs (168 atoms): 204 to 240 s each on 16 vCPUs (AMD EPYC, Intel Xeon).", "r²SCAN+rVV10 elastic bands of one step of the wall, in the DFT code, with starts or steps proposed by the learned potential PET-MAD, 3 runs (168 atoms): 1,998 to 4,458 s each on 16 vCPUs (AMD EPYC, Intel Xeon).", "r²SCAN relaxation of the unit cell, with starts or steps proposed by the learned potential PET-MAD, and its Berry phases (12 atoms): 61 s on 8 vCPUs (AMD EPYC).", "r²SCAN single points, with a search for lower electronic states (168 atoms): 985 s on 16 vCPUs (Intel Xeon).", "PBEsol relaxation of the unit cell, with starts or steps proposed by the learned potential PET-MAD, and its Berry phases (12 atoms): 63 s on 8 vCPUs (AMD EPYC).", "PBEsol single points, with a search for lower electronic states (168 atoms): 369 s on 16 vCPUs (AMD EPYC).", "LDA relaxation of the unit cell, with starts or steps proposed by the learned potential PET-MAD, and its Berry phases (12 atoms): 55 s on 8 vCPUs (AMD EPYC).", "LDA single points, with a search for lower electronic states (168 atoms): 490 s on 16 vCPUs (Intel Xeon).", "HSE06 relaxation of the unit cell, with starts or steps proposed by the learned potential PET-MAD (12 atoms): 63 s on 8 vCPUs (AMD EPYC).", "HSE06 single points, with a search for lower electronic states (168 atoms): 15,190 s on 16 vCPUs (Intel Xeon)."]}